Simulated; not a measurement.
{"formula": "SrAu4In", "space_group": "F-43m", "property": "relaxed structure and formation energy", "method": {"name": "r²SCAN", "program": "dft", "known_error": "On alloys and other crystals with few anions or none in our tests, it missed measured formation enthalpies by 0.05 eV per atom and volumes by 1.5% on average. Its competing phases and elements may have used any of our builds. Put on one zero, their energies agreed within 0.13 meV per atom in nine of ten, but about one magnetic run in fifty ended in another state."}, "notes": ["A learned potential took the relaxation's first steps, and DFT finished it. No distortion of lower symmetry was looked for, except any that an order of spins or orbitals brings, so the crystal may be unstable against one.", "The values with spin–orbit coupling rest on a further run, with no atom moved. All the others leave it out.", "The hull is built from a list of measured and predicted phases of these elements, in the same method. Most of those were relaxed by a learned potential and then loosely by DFT, which in a few left the potential's cell as it was.", "In our tests the cohesive energies of 22 transition metals missed by 0.4 eV per atom on average, and a compound carries its elements' errors in proportion.", "The states at the Fermi level are averaged over about 0.1 eV.", "The formation energy is relative to fcc Sr (ferromagnetic in r²SCAN, unlike the real metal; the moments lower that metal by about 8 meV per Sr atom), fcc Au and tetragonal In.", "Our list of phases has no other structure of this formula, so none was compared."], "structure": {"cell": {"a": 7.999}, "sites": [["Sr", "4a", 0, 0, 0], ["Au", "16e", 0.6246, 0.6246, 0.6246], ["In", "4c", 0.25, 0.25, 0.25]], "relaxed_in": "r²SCAN", "before_relaxation": {"source": "a calculated one from the Alexandria database", "space_group": "F-43m", "cell": {"a": 8.089}, "sites": [["Sr", "4a", 0, 0, 0], ["Au", "16e", 0.6247, 0.6247, 0.6247], ["In", "4c", 0.25, 0.25, 0.25]]}}, "values": {"formation_energy_eV_per_atom": -0.444, "energy_above_hull_meV_per_atom": 91, "cohesive_energy_eV_per_atom": 3.43, "band_gap_eV": 0.0, "states_at_fermi_level_per_eV_per_atom": 0.56, "unenhanced_sommerfeld_coefficient_mJ_per_K2_per_mol_of_atoms": 1.32, "density_g_per_cm3": 12.85, "volume_Å3_per_atom": 21.32, "magnetic_order": "none", "formation_energy_with_spin_orbit_eV_per_atom": -0.449, "band_gap_with_spin_orbit_eV": 0.0, "states_at_fermi_level_with_spin_orbit_per_eV_per_atom": 0.52, "dimensions_of_bonding": 3, "is_polar": false, "nearest_neighbours_Å": {"Au–Au": 2.82, "Au–In": 3.32, "Sr–Au": 3.32}, "neighbours": {"Sr": "12 Au at 3.32 Å and 4 In at 3.46 Å", "Au": "6 Au (3 at 2.82 and 3 at 2.84 Å), 3 In at 3.32 Å and 3 Sr at 3.32 Å [icosahedron]", "In": "12 Au at 3.32 Å and 4 Sr at 3.46 Å"}, "lowest_mixture_of_other_formulas": [{"formula": "SrAu5In", "space_group": "I-4m2", "share_of_atoms": 0.716, "formation_energy_eV_per_atom": -0.485, "structure_is_from": "the Materials Project"}, {"formula": "Sr10Au27In17", "space_group": "Pm", "share_of_atoms": 0.204, "formation_energy_eV_per_atom": -0.611, "structure_is_from": "the Materials Project"}, {"formula": "SrAu2", "space_group": "Imma", "share_of_atoms": 0.08, "formation_energy_eV_per_atom": -0.793, "structure_is_from": "the Materials Project"}], "energy_above_that_mixture_meV_per_atom": 91}, "notes_on_the_results": {"notes": ["No lower state came from starting with parallel or opposed spins."]}, "run_times": {"relaxation_and_ground_state": ["The learned potential PET-MAD, first guess at the structure, which DFT may not use (6 atoms): 13 s on 4 vCPUs (AMD EPYC).", "r²SCAN single point, 9 runs: from 4 s (6 atoms, 4×4×4 k-mesh, spin-polarised) to 31 s (12 atoms, 216 k-points, spin-polarised, light settings) on 4 vCPUs (AMD EPYC), summing to 86 s.", "r²SCAN single point (12 atoms, 256 k-points, spin-polarised, light settings): 16 s on 16 vCPUs (AMD EPYC).", "r²SCAN relaxation (6 atoms, 7×7×7 k-mesh, 5 steps): 8 s on 4 vCPUs (AMD EPYC).", "r²SCAN single point with band energies (6 atoms, 7×7×7 k-mesh, bands at 72 k-points): 13 s on 4 vCPUs (AMD EPYC).", "r²SCAN single point with density of states (6 atoms, 5×5×5 k-mesh, 10×10×10 k-mesh for the density of states): 12 s on 4 vCPUs (AMD EPYC).", "r²SCAN+SOC single point with density of states (6 atoms, 5×5×5 k-mesh, 10×10×10 k-mesh for the density of states): 12 s on 16 vCPUs (AMD EPYC).", "Together these used 16 vCPU-minutes."]}}